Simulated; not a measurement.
{"material": "amorphous Pb₂₉Zn₁₇La₁₀Te₄₄ oxide", "family": "optical oxide films and glasses", "design": {"base": "Te", "second": "Zn", "second_percent": 17, "third": "La", "third_percent": 10, "fourth": "Pb", "fourth_percent": 29}, "nominal_atomic_percent": {"La": 4.02, "O": 59.84, "Pb": 11.65, "Te": 17.67, "Zn": 6.83}, "method": "The learned potential PET-MAD-S 1.6 cooled 6 melts of about 102 atoms (starting temperature 3600 to 4200 K) at 79 to 92 K/ps, with its pressure corrected to DFT's, to 45% of their starting temperature, and then to 300 K in a few ps. r²SCAN+rVV10 then relaxed each glass's atoms and volume at 0 K. Springs kept the hot anions from pairing. So fast a quench leaves more disorder than a real glass has, and the composition may really crystallise or unmix. VASP then calculated the cells in r²SCAN+rVV10 at one k-point, without spin. A cell counts as relaxed if no force is over 0.15 eV/Å. A learned potential proposes how the ions follow a strain or a field, and directions in which it slides are pinned. That can leave one cell's modulus a fifth too high. The moduli are Voigt's averages, an upper bound. Neighbours are counted within 1.32 times the cation's usual distance to its three nearest anions, and their means are over the cations. The mean bond length averages each kind of bond's median. The formation energy is from the elements' crystals and molecules, whose runs had their own cutoff and k-meshes, with no correction. The electrons' responses are plain r²SCAN's. The spectrum is of independent electrons on a finer mesh, with the empty bands raised by HSE06's shift. Tauc's line is fitted where α is 30,000 to 200,000 per cm, and no gap is given where it ends well below the cells' lowest transitions. The index is at 633 nm, from ε∞ in a finite field, with that spectrum's dispersion.", "check_against_measurements": {"summary": "Against measurements on dense films and bulk glasses of oxides and oxynitrides, this method's mean error, and its root-mean-square error in a change, were: density 1% low and 5% (45 cases); Young's modulus 18% low and 21% (29 cases); index 1% high and 3% (34 cases); dielectric constant κ 3% low and 37% (76 cases); Tauc gap 13% low and 23% (31 cases, and 1 with no value). Over amorphous materials of all sorts, they were 1% high and 2% for 50 bond lengths, and 1% high and 13% for 53 coordination numbers. No formation energy or thermal conductivity was compared.", "properties": {"density": {"bar": "met", "least_change_taken_as_resolved": "12%"}, "Young's modulus": {"bar": "missed, with an error in a change of 21% (23% among films), against a bar of 11% and 64% for predicting no change", "least_change_taken_as_resolved": "26%"}, "refractive index": {"bar": "missed, with an error in a change of 4.1% among films, against a bar of 3.5% and 19% for predicting no change", "least_change_taken_as_resolved": "7%"}, "dielectric constant κ": {"bar": "missed, with an error in a change of 37% (45% among films), against a bar of 15% and 90% for predicting no change", "least_change_taken_as_resolved": "57%"}, "Tauc gap": {"bar": "missed, with an error in a change of 23%, against a bar of 9% and 39% for predicting no change", "least_change_taken_as_resolved": "26%"}, "mean bond length": {"bar": "missed, with an error in a change of 2.7% among films, against a bar of 2% and 22% for predicting no change", "least_change_taken_as_resolved": "4%"}, "mean coordination number": {"bar": "missed, with an error in a change of 13% (15% among films), against a bar of 10% and 69% for predicting no change", "least_change_taken_as_resolved": "17%"}}}, "density_g_per_cm3": {"mean": 6.431, "standard_error": 0.09, "cells": 6}, "youngs_modulus_gpa": {"mean": 40.041, "standard_error": 2.54, "cells": 6}, "refractive_index": {"mean": 2.144, "standard_error": 0.051, "cells": 3}, "static_dielectric_constant": {"mean": 18.004, "standard_error": 1.499, "cells": 3}, "tauc_gap_ev": {"mean": 3.387, "standard_error": 0.089, "cells": 3}, "mean_coordination": {"mean": 4.539, "standard_error": 0.048, "cells": 6}, "mean_bond_length_angstrom": {"mean": 2.207, "standard_error": 0.005, "cells": 6}, "formation_energy_ev_per_atom": {"mean": -1.512, "standard_error": 0.002, "cells": 6}, "reuss_lower_bound_on_youngs_modulus_gpa": 35.696, "neighbours": {"La": {"O": {"number": 7.625, "median_distance_angstrom": 2.523}}, "O": {"La": {"number": 0.501, "median_distance_angstrom": 2.523}, "Pb": {"number": 1.019, "median_distance_angstrom": 2.475}, "Te": {"number": 1.041, "median_distance_angstrom": 1.9}, "Zn": {"number": 0.485, "median_distance_angstrom": 1.98}}, "Pb": {"O": {"number": 5.239, "median_distance_angstrom": 2.475}}, "Te": {"O": {"number": 3.519, "median_distance_angstrom": 1.9}}, "Zn": {"O": {"number": 4.214, "median_distance_angstrom": 1.98}}}, "spectrum": {"note": "Near and below the gap it includes the defect states that so fast a quench leaves.", "photon_energy_ev": [2.4, 2.9, 3.4, 3.9, 4.4, 4.9, 5.4, 5.9, 6.4], "epsilon_2": [0.0, 0.007, 0.041, 0.484, 1.52, 2.828, 4.141, 4.991, 5.247]}, "notes_on_the_results": {"remarks": ["Cell 1 gave no response to a field. The electrons didn't reach self-consistency.", "HSE06's highest filled and lowest empty levels at Γ, which may be a defect's, lie 3.61, 2.95, 3.36, 3.42 eV apart in the cells. It puts the six levels on each side of the gap 0.78 eV further apart, on average, than r²SCAN does.", "Tauc's line is fitted to the cells' mean r²SCAN spectrum of independent electrons, raised by that much, where α is 30,000 to 200,000 cm⁻¹. α first reaches 10,000 cm⁻¹ at 3.65 eV and 100,000 cm⁻¹ at 4.25 eV.", "The cells' own indices are 2.180, 2.040, 2.209, and those cells' mean density is 6.352 g/cm³."]}, "run_times": ["melt and quench on the learned potential PET-MAD-S 1.6 (with VASP's single points, to correct its pressure), 6 runs (100 to 102 atoms): 9,686 to 11,085 s each on 4 vCPUs (AMD EPYC).", "r²SCAN+rVV10 relaxation in VASP, 6 runs (100 to 102 atoms): 1,116 to 7,314 s each on 16 vCPUs (AMD EPYC, Intel Xeon).", "r²SCAN response to a field in VASP, with no result: 11,884 s on 16 vCPUs (AMD EPYC).", "r²SCAN+rVV10 elastic constants in VASP, 6 runs (100 to 102 atoms): 2,637 to 4,667 s each on 16 vCPUs (AMD EPYC, Intel Xeon).", "HSE06 levels in VASP, 4 runs (100 to 102 atoms): 367 to 659 s each on 16 vCPUs (AMD EPYC, Intel Xeon).", "r²SCAN optical spectrum in VASP, 4 runs (100 to 102 atoms): 1,505 to 1,988 s each on 16 vCPUs (AMD EPYC, Intel Xeon).", "r²SCAN response to a field in VASP, 3 runs (100 to 102 atoms): 2,892 to 5,524 s each on 16 vCPUs (AMD EPYC).", "r²SCAN response to a field in VASP (again, by damped steps, as the Born charges had missed their sum rule), 2 runs (100 to 102 atoms): 2,295 to 5,733 s each on 16 vCPUs (AMD EPYC, Intel Xeon).", "r²SCAN+rVV10 force constants in VASP, 3 runs (100 to 102 atoms): 1,653 to 2,044 s each on 16 vCPUs (AMD EPYC, Intel Xeon)."]}